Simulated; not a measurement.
{"series": "the reactions of one O vacancy (at O253, a vacancy of O) in a stack of SiO₂ on the polar faces of 4H-SiC, by the reagent", "what_changes": "the reagent", "about": "These values are gathered from the members' own records, and the series may have further members that aren't given here. A pair of members is compared in the methods that have both. The methods disagree on it if two put it in opposite orders, each by more than any stated margin, and it's otherwise too close to tell if one is within that margin. Signs are counted likewise. A percentage is null where the mean size is within the margin. Agreement between methods doesn't show that they're right.", "quantities": [{"quantity": "the barrier from the start, in eV", "methods_and_checks": [{"for": ["H that leaves"], "about": "Plane-wave PAW DFT, with waves that fade out about a cutoff of 510 eV and end at 561, the one k-point (¼, ¼, ¼) and 0.01 eV of Gaussian smearing. A learned potential proposed each route, and r²SCAN and HSE06 each relaxed its ends and its elastic band, unless a member's note says otherwise. The other hybrids are single points on HSE06's path, and the other functionals on r²SCAN's. Each member has its own lowest route, so the partner atoms can differ, as well as what the series changes. A route has a start and an end. Each is this route's own local minimum, with the reactants or the products side by side, and their lowest form can lie well under it. Against 10 measured activation energies of H₂'s reaction with dangling bonds and of the H's loss, with zero-point terms, HSE06 was 0.35 eV off on average (16% of their size). That missed our marks, but beat predicting no change between like cases. The others' mean misses were: HISS 0.36 eV (17%), r²SCAN 0.39 eV (18%). At the Si and Ge of a channel, its barriers counted from H₂ in the gas were on average 0.33 eV too low (21%), and its energies to free an H atom 0.48 eV too high (18%). Some of the measured barriers count from H₂ dissolved in the oxide, which could move that first error by 0.1 eV (6%) either way. Those are all in Si, SiGe, SiC or SiO₂, and no other material's, passivant's or step's energy was checked."}, {"for": ["H₂", "H₂O"], "about": "Plane-wave PAW DFT, with waves that fade out about a cutoff of 510 eV and end at 561, the one k-point (¼, ¼, ¼) and 0.01 eV of Gaussian smearing. A learned potential proposed each route, and r²SCAN and HSE06 each relaxed its ends and its elastic band, unless a member's note says otherwise. The other hybrids are single points on HSE06's path, and the other functionals on r²SCAN's. Each member has its own lowest route, so the partner atoms can differ, as well as what the series changes. A route has a start and an end. Each is this route's own local minimum, with the reactants or the products side by side, and their lowest form can lie well under it. A site alone was relaxed once from the clean stack's structure, with no search for lower forms. Against 10 measured activation energies of H₂'s reaction with dangling bonds and of the H's loss, with zero-point terms, HSE06 was 0.35 eV off on average (16% of their size). That missed our marks, but beat predicting no change between like cases. The others' mean misses were: HISS 0.36 eV (17%), r²SCAN 0.39 eV (18%). At the Si and Ge of a channel, its barriers counted from H₂ in the gas were on average 0.33 eV too low (21%), and its energies to free an H atom 0.48 eV too high (18%). Some of the measured barriers count from H₂ dissolved in the oxide, which could move that first error by 0.1 eV (6%) either way. Those are all in Si, SiGe, SiC or SiO₂, and no other material's, passivant's or step's energy was checked."}], "members": [{"member": "H that leaves", "note": "The step is Si–H–Si → Si–Si + H on a nearby anion, in a cell of charge +1. In r²SCAN another route's end, with the products placed otherwise, lies 0.50 eV under this one's, so the barrier from there is that much higher.", "HSE06": 2.41, "HISS": 2.63, "r²SCAN": 2.41}, {"member": "H₂", "note": "The step is Si–Si + H₂ → Si–H + H–Si. In HSE06 and r²SCAN an atom over 5 Å away moves by over 0.4 Å between the ends, so the energies may include a change in the stack itself.", "HSE06": 1.48, "HISS": 1.6, "r²SCAN": 1.46, "r²SCAN+rVV10": 1.48, "RPBE": 1.41}, {"member": "H₂O", "note": "The step is Si–Si + H₂O → Si–OH + H–Si. In HSE06 and r²SCAN the step between the relaxed ends differs from its name, as Si215–O283 also forms. In HSE06 and r²SCAN the program warned that an end may lie above its minimum, which would make the barrier from it too low. In HSE06 the path passes a well of at least 1.00 eV, so it is more than one step, and only one of its tops was climbed. In r²SCAN the path passes a well of at least 0.81 eV, so it is more than one step, and only one of its tops was climbed.", "HSE06": 2.09, "HISS": 2.09, "r²SCAN": 1.95, "r²SCAN+rVV10": 1.96, "RPBE": 2.39}], "agreement": {"margin": 0.05, "all methods": {"on_each_member's_sign": {"agree": 3, "disagree": 0}, "on_each_pair's_order": {"agree": 3, "disagree": 0}}, "HISS against HSE06": {"on_each_member's_sign": {"agree": 3, "disagree": 0}, "on_each_pair's_order": {"agree": 3, "disagree": 0}, "mean_difference": 0.113, "mean_absolute_difference_as_percent_of_the_mean_size": 5.7, "mean_absolute_difference_in_changes_between_members_as_percent_of_their_mean_size": 23.7}, "r²SCAN against HSE06": {"on_each_member's_sign": {"agree": 3, "disagree": 0}, "on_each_pair's_order": {"agree": 3, "disagree": 0}, "mean_difference": -0.0533, "mean_absolute_difference_as_percent_of_the_mean_size": 2.7, "mean_absolute_difference_in_changes_between_members_as_percent_of_their_mean_size": 15.1}, "r²SCAN+rVV10 against HSE06": {"on_each_member's_sign": {"agree": 2, "disagree": 0}, "on_each_pair's_order": {"agree": 1, "disagree": 0}, "mean_difference": -0.065, "mean_absolute_difference_as_percent_of_the_mean_size": 3.6, "mean_absolute_difference_in_changes_between_members_as_percent_of_their_mean_size": 21.3}, "RPBE against HSE06": {"on_each_member's_sign": {"agree": 2, "disagree": 0}, "on_each_pair's_order": {"agree": 1, "disagree": 0}, "mean_difference": 0.115, "mean_absolute_difference_as_percent_of_the_mean_size": 10.4, "mean_absolute_difference_in_changes_between_members_as_percent_of_their_mean_size": 60.7}}}, {"quantity": "the reverse barrier, in eV", "methods_and_checks": [{"for": ["H that leaves"], "about": "Plane-wave PAW DFT, with waves that fade out about a cutoff of 510 eV and end at 561, the one k-point (¼, ¼, ¼) and 0.01 eV of Gaussian smearing. A learned potential proposed each route, and r²SCAN and HSE06 each relaxed its ends and its elastic band, unless a member's note says otherwise. The other hybrids are single points on HSE06's path, and the other functionals on r²SCAN's. Each member has its own lowest route, so the partner atoms can differ, as well as what the series changes. A route has a start and an end. Each is this route's own local minimum, with the reactants or the products side by side, and their lowest form can lie well under it. Against 10 measured activation energies of H₂'s reaction with dangling bonds and of the H's loss, with zero-point terms, HSE06 was 0.35 eV off on average (16% of their size). That missed our marks, but beat predicting no change between like cases. The others' mean misses were: HISS 0.36 eV (17%), r²SCAN 0.39 eV (18%). At the Si and Ge of a channel, its barriers counted from H₂ in the gas were on average 0.33 eV too low (21%), and its energies to free an H atom 0.48 eV too high (18%). Some of the measured barriers count from H₂ dissolved in the oxide, which could move that first error by 0.1 eV (6%) either way. Those are all in Si, SiGe, SiC or SiO₂, and no other material's, passivant's or step's energy was checked."}, {"for": ["H₂", "H₂O"], "about": "Plane-wave PAW DFT, with waves that fade out about a cutoff of 510 eV and end at 561, the one k-point (¼, ¼, ¼) and 0.01 eV of Gaussian smearing. A learned potential proposed each route, and r²SCAN and HSE06 each relaxed its ends and its elastic band, unless a member's note says otherwise. The other hybrids are single points on HSE06's path, and the other functionals on r²SCAN's. Each member has its own lowest route, so the partner atoms can differ, as well as what the series changes. A route has a start and an end. Each is this route's own local minimum, with the reactants or the products side by side, and their lowest form can lie well under it. A site alone was relaxed once from the clean stack's structure, with no search for lower forms. Against 10 measured activation energies of H₂'s reaction with dangling bonds and of the H's loss, with zero-point terms, HSE06 was 0.35 eV off on average (16% of their size). That missed our marks, but beat predicting no change between like cases. The others' mean misses were: HISS 0.36 eV (17%), r²SCAN 0.39 eV (18%). At the Si and Ge of a channel, its barriers counted from H₂ in the gas were on average 0.33 eV too low (21%), and its energies to free an H atom 0.48 eV too high (18%). Some of the measured barriers count from H₂ dissolved in the oxide, which could move that first error by 0.1 eV (6%) either way. Those are all in Si, SiGe, SiC or SiO₂, and no other material's, passivant's or step's energy was checked."}], "members": [{"member": "H that leaves", "note": "The step is Si–H–Si → Si–Si + H on a nearby anion, in a cell of charge +1. In r²SCAN another route's end, with the products placed otherwise, lies 0.50 eV under this one's, so the barrier from there is that much higher.", "HSE06": 1.55, "HISS": 1.63, "r²SCAN": 1.45}, {"member": "H₂", "note": "The step is Si–Si + H₂ → Si–H + H–Si. In HSE06 and r²SCAN an atom over 5 Å away moves by over 0.4 Å between the ends, so the energies may include a change in the stack itself.", "HSE06": 2.46, "HISS": 2.77, "r²SCAN": 2.33, "r²SCAN+rVV10": 2.28, "RPBE": 2.12}, {"member": "H₂O", "note": "The step is Si–Si + H₂O → Si–OH + H–Si. In HSE06 and r²SCAN the step between the relaxed ends differs from its name, as Si215–O283 also forms. In HSE06 and r²SCAN the program warned that an end may lie above its minimum, which would make the barrier from it too low. In HSE06 the path passes a well of at least 1.00 eV, so it is more than one step, and only one of its tops was climbed. In r²SCAN the path passes a well of at least 0.81 eV, so it is more than one step, and only one of its tops was climbed.", "HSE06": 2.37, "HISS": 2.57, "r²SCAN": 2.2, "r²SCAN+rVV10": 2.16, "RPBE": 2.21}], "agreement": {"margin": 0.05, "all methods": {"on_each_member's_sign": {"agree": 3, "disagree": 0}, "on_each_pair's_order": {"agree": 2, "disagree": 1}}, "HISS against HSE06": {"on_each_member's_sign": {"agree": 3, "disagree": 0}, "on_each_pair's_order": {"agree": 3, "disagree": 0}, "mean_difference": 0.197, "mean_absolute_difference_as_percent_of_the_mean_size": 9.2, "mean_absolute_difference_in_changes_between_members_as_percent_of_their_mean_size": 25.3}, "r²SCAN against HSE06": {"on_each_member's_sign": {"agree": 3, "disagree": 0}, "on_each_pair's_order": {"agree": 3, "disagree": 0}, "mean_difference": -0.133, "mean_absolute_difference_as_percent_of_the_mean_size": 6.3, "mean_absolute_difference_in_changes_between_members_as_percent_of_their_mean_size": 7.7}, "r²SCAN+rVV10 against HSE06": {"on_each_member's_sign": {"agree": 2, "disagree": 0}, "on_each_pair's_order": {"agree": 1, "disagree": 0}, "mean_difference": -0.195, "mean_absolute_difference_as_percent_of_the_mean_size": 8.1, "mean_absolute_difference_in_changes_between_members_as_percent_of_their_mean_size": 33.3}, "RPBE against HSE06": {"on_each_member's_sign": {"agree": 2, "disagree": 0}, "on_each_pair's_order": {"agree": 0, "disagree": 1}, "mean_difference": -0.25, "mean_absolute_difference_as_percent_of_the_mean_size": 10.4, "mean_absolute_difference_in_changes_between_members_as_percent_of_their_mean_size": 200.0}}}, {"quantity": "the reaction energy, in eV", "methods_and_checks": [{"for": ["H that leaves"], "about": "Plane-wave PAW DFT, with waves that fade out about a cutoff of 510 eV and end at 561, the one k-point (¼, ¼, ¼) and 0.01 eV of Gaussian smearing. A learned potential proposed each route, and r²SCAN and HSE06 each relaxed its ends and its elastic band, unless a member's note says otherwise. The other hybrids are single points on HSE06's path, and the other functionals on r²SCAN's. Each member has its own lowest route, so the partner atoms can differ, as well as what the series changes. A route has a start and an end. Each is this route's own local minimum, with the reactants or the products side by side, and their lowest form can lie well under it. Against 10 measured activation energies of H₂'s reaction with dangling bonds and of the H's loss, with zero-point terms, HSE06 was 0.35 eV off on average (16% of their size). That missed our marks, but beat predicting no change between like cases. The others' mean misses were: HISS 0.36 eV (17%), r²SCAN 0.39 eV (18%). At the Si and Ge of a channel, its barriers counted from H₂ in the gas were on average 0.33 eV too low (21%), and its energies to free an H atom 0.48 eV too high (18%). Some of the measured barriers count from H₂ dissolved in the oxide, which could move that first error by 0.1 eV (6%) either way. Those are all in Si, SiGe, SiC or SiO₂, and no other material's, passivant's or step's energy was checked."}, {"for": ["H₂", "H₂O"], "about": "Plane-wave PAW DFT, with waves that fade out about a cutoff of 510 eV and end at 561, the one k-point (¼, ¼, ¼) and 0.01 eV of Gaussian smearing. A learned potential proposed each route, and r²SCAN and HSE06 each relaxed its ends and its elastic band, unless a member's note says otherwise. The other hybrids are single points on HSE06's path, and the other functionals on r²SCAN's. Each member has its own lowest route, so the partner atoms can differ, as well as what the series changes. A route has a start and an end. Each is this route's own local minimum, with the reactants or the products side by side, and their lowest form can lie well under it. A site alone was relaxed once from the clean stack's structure, with no search for lower forms. Against 10 measured activation energies of H₂'s reaction with dangling bonds and of the H's loss, with zero-point terms, HSE06 was 0.35 eV off on average (16% of their size). That missed our marks, but beat predicting no change between like cases. The others' mean misses were: HISS 0.36 eV (17%), r²SCAN 0.39 eV (18%). At the Si and Ge of a channel, its barriers counted from H₂ in the gas were on average 0.33 eV too low (21%), and its energies to free an H atom 0.48 eV too high (18%). Some of the measured barriers count from H₂ dissolved in the oxide, which could move that first error by 0.1 eV (6%) either way. Those are all in Si, SiGe, SiC or SiO₂, and no other material's, passivant's or step's energy was checked."}], "members": [{"member": "H that leaves", "note": "The step is Si–H–Si → Si–Si + H on a nearby anion, in a cell of charge +1. In r²SCAN another route's end, with the products placed otherwise, lies 0.50 eV under this one's, so the barrier from there is that much higher.", "HSE06": 0.87, "HISS": 1.0, "r²SCAN": 0.96}, {"member": "H₂", "note": "The step is Si–Si + H₂ → Si–H + H–Si. In HSE06 and r²SCAN an atom over 5 Å away moves by over 0.4 Å between the ends, so the energies may include a change in the stack itself.", "HSE06": -0.99, "HISS": -1.18, "r²SCAN": -0.87, "r²SCAN+rVV10": -0.8, "RPBE": -0.7}, {"member": "H₂O", "note": "The step is Si–Si + H₂O → Si–OH + H–Si. In HSE06 and r²SCAN the step between the relaxed ends differs from its name, as Si215–O283 also forms. In HSE06 and r²SCAN the program warned that an end may lie above its minimum, which would make the barrier from it too low. In HSE06 the path passes a well of at least 1.00 eV, so it is more than one step, and only one of its tops was climbed. In r²SCAN the path passes a well of at least 0.81 eV, so it is more than one step, and only one of its tops was climbed.", "HSE06": -0.27, "HISS": -0.48, "r²SCAN": -0.25, "r²SCAN+rVV10": -0.2, "RPBE": 0.18}], "agreement": {"margin": 0.05, "all methods": {"on_each_member's_sign": {"agree": 2, "disagree": 1}, "on_each_pair's_order": {"agree": 3, "disagree": 0}}, "HISS against HSE06": {"on_each_member's_sign": {"agree": 3, "disagree": 0}, "on_each_pair's_order": {"agree": 3, "disagree": 0}, "mean_difference": -0.09, "mean_absolute_difference_as_percent_of_the_mean_size": 24.9, "mean_absolute_difference_in_changes_between_members_as_percent_of_their_mean_size": 18.3}, "r²SCAN against HSE06": {"on_each_member's_sign": {"agree": 3, "disagree": 0}, "on_each_pair's_order": {"agree": 3, "disagree": 0}, "mean_difference": 0.0767, "mean_absolute_difference_as_percent_of_the_mean_size": 10.8, "mean_absolute_difference_in_changes_between_members_as_percent_of_their_mean_size": 5.4}, "r²SCAN+rVV10 against HSE06": {"on_each_member's_sign": {"agree": 2, "disagree": 0}, "on_each_pair's_order": {"agree": 1, "disagree": 0}, "mean_difference": 0.13, "mean_absolute_difference_as_percent_of_the_mean_size": 20.6, "mean_absolute_difference_in_changes_between_members_as_percent_of_their_mean_size": 16.7}, "RPBE against HSE06": {"on_each_member's_sign": {"agree": 1, "disagree": 1}, "on_each_pair's_order": {"agree": 1, "disagree": 0}, "mean_difference": 0.37, "mean_absolute_difference_as_percent_of_the_mean_size": 58.7, "mean_absolute_difference_in_changes_between_members_as_percent_of_their_mean_size": 22.2}}}, {"quantity": "the top's height over the separated reactants, with the site neutral, any molecule in the gas and any carrier at the band edge of 4H-SiC, in eV", "methods_and_checks": ["Plane-wave PAW DFT, with waves that fade out about a cutoff of 510 eV and end at 561, the one k-point (¼, ¼, ¼) and 0.01 eV of Gaussian smearing. A learned potential proposed each route, and r²SCAN and HSE06 each relaxed its ends and its elastic band, unless a member's note says otherwise. The other hybrids are single points on HSE06's path, and the other functionals on r²SCAN's. Each member has its own lowest route, so the partner atoms can differ, as well as what the series changes. A route has a start and an end. Each is this route's own local minimum, with the reactants or the products side by side, and their lowest form can lie well under it. A site alone was relaxed once from the clean stack's structure, with no search for lower forms. Against 10 measured activation energies of H₂'s reaction with dangling bonds and of the H's loss, with zero-point terms, HSE06 was 0.35 eV off on average (16% of their size). That missed our marks, but beat predicting no change between like cases. The others' mean misses were: HISS 0.36 eV (17%), r²SCAN 0.39 eV (18%). At the Si and Ge of a channel, its barriers counted from H₂ in the gas were on average 0.33 eV too low (21%), and its energies to free an H atom 0.48 eV too high (18%). Some of the measured barriers count from H₂ dissolved in the oxide, which could move that first error by 0.1 eV (6%) either way. Those are all in Si, SiGe, SiC or SiO₂, and no other material's, passivant's or step's energy was checked."], "members": [{"member": "H₂", "note": "The step is Si–Si + H₂ → Si–H + H–Si. In HSE06 and r²SCAN an atom over 5 Å away moves by over 0.4 Å between the ends, so the energies may include a change in the stack itself.", "HSE06": 2.36, "HISS": 2.44, "r²SCAN": 2.25, "r²SCAN+rVV10": 2.16, "RPBE": 2.59}, {"member": "H₂O", "note": "The step is Si–Si + H₂O → Si–OH + H–Si. In HSE06 and r²SCAN the step between the relaxed ends differs from its name, as Si215–O283 also forms. In HSE06 and r²SCAN the program warned that an end may lie above its minimum, which would make the barrier from it too low. In HSE06 the path passes a well of at least 1.00 eV, so it is more than one step, and only one of its tops was climbed. In r²SCAN the path passes a well of at least 0.81 eV, so it is more than one step, and only one of its tops was climbed.", "HSE06": 1.95, "HISS": 1.86, "r²SCAN": 1.57, "r²SCAN+rVV10": 1.35, "RPBE": 2.69}], "agreement": {"margin": 0.05, "all methods": {"on_each_member's_sign": {"agree": 2, "disagree": 0}, "on_each_pair's_order": {"agree": 0, "disagree": 1}}, "HISS against HSE06": {"on_each_member's_sign": {"agree": 2, "disagree": 0}, "on_each_pair's_order": {"agree": 1, "disagree": 0}, "mean_difference": -0.005, "mean_absolute_difference_as_percent_of_the_mean_size": 3.9, "mean_absolute_difference_in_changes_between_members_as_percent_of_their_mean_size": 41.5}, "r²SCAN against HSE06": {"on_each_member's_sign": {"agree": 2, "disagree": 0}, "on_each_pair's_order": {"agree": 1, "disagree": 0}, "mean_difference": -0.245, "mean_absolute_difference_as_percent_of_the_mean_size": 11.4, "mean_absolute_difference_in_changes_between_members_as_percent_of_their_mean_size": 65.9}, "r²SCAN+rVV10 against HSE06": {"on_each_member's_sign": {"agree": 2, "disagree": 0}, "on_each_pair's_order": {"agree": 1, "disagree": 0}, "mean_difference": -0.4, "mean_absolute_difference_as_percent_of_the_mean_size": 18.6, "mean_absolute_difference_in_changes_between_members_as_percent_of_their_mean_size": 97.6}, "RPBE against HSE06": {"on_each_member's_sign": {"agree": 2, "disagree": 0}, "on_each_pair's_order": {"agree": 0, "disagree": 1}, "mean_difference": 0.485, "mean_absolute_difference_as_percent_of_the_mean_size": 22.5, "mean_absolute_difference_in_changes_between_members_as_percent_of_their_mean_size": 124.4}}}]}